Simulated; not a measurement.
{"formula": "In2CrZr2Se6", "space_group": "C2/m", "property": "electronic permittivity and Born charges", "method": {"name": "HSE06 perturbation theory, with the ions held, on the structure from r²SCAN+rVV10, in its magnetic order", "program": "dft", "known_error": "In our tests of HSE06 on 15 magnetic insulators, beside four in which it gave no value or didn't finish, the electronic permittivity was typically 6% from the measured one, and no crystal's mean error was much over 10%, except in two compounds of Eu, whose values were 20 and 51% too high."}, "notes": ["The indices and the reflectance, at normal incidence, hold well below the gap and above the vibrations, and the polarisability is by Clausius and Mossotti's relation. A single permittivity is a mean over directions, and the single index and the reflectance follow from the mean electronic permittivity. The principal indices are listed lowest first, and the birefringence is their spread.", "Tensors have x along a and y in the plane of a and b, and a Born tensor is that of the atom at its site's listed position, with a row for each direction of the field. An element's sites are numbered in the structure's order.", "The structure's stability wasn't tested in HSE06.", "The remaining notes are on the crystal's structure and ground state.", "r²SCAN+rVV10 can choose the wrong magnetic order, or give one to a crystal that really has none."], "caution": "Some of these results are doubtful; see the notes after them.", "values": {"electronic_permittivity": 12.2, "refractive_index": 3.49, "principal_refractive_indices": [3.198, 3.612, 3.635], "birefringence": 0.437, "reflectance_below_the_gap": 0.307, "electronic_polarisability_Å3_per_formula_unit": 53.6, "electronic_permittivity_tensor": [[13.2, 0, 0], [0, 10.2, 0], [0, 0, 13.1]], "born_charges_e": [{"site": "In", "mean": 2.68, "tensor": [[1.76, 0, -0.04], [0, 1.67, 0], [0.02, 0, 4.61]]}, {"site": "Cr", "mean": 1.62, "tensor": [[2.25, 0, -0.34], [0, 1.86, 0], [0.43, 0, 0.76]]}, {"site": "Zr", "mean": 5.37, "tensor": [[7.6, 0, -0.11], [0, 5.26, 0], [0.21, 0, 3.26]]}, {"site": "Se1", "mean": -2.87, "tensor": [[-2.64, 0, -0.95], [0, -3.35, 0], [-1.22, 0, -2.63]]}, {"site": "Se2", "mean": -2.99, "tensor": [[-3.92, 0.32, 0.64], [0.6, -2.25, -0.27], [0.38, 0.47, -2.81]]}]}, "structure": {"cell": {"a": 6.58, "b": 11.399, "c": 7.898, "beta": 106.07}, "sites": [["In", "4g", 0, 0.1672, 0], ["Cr", "2c", 0, 0, 0.5], ["Zr", "4h", 0, 0.3285, 0.5], ["Se", "4i", 0.2574, 0, 0.305], ["Se", "8j", 0.2413, 0.1648, 0.709]], "relaxed_in": "r²SCAN+rVV10", "starting_structure": "a calculated one from the Alexandria database"}, "ground_state": {"method": "r²SCAN+rVV10", "program": "dft", "energy_above_hull_meV_per_atom": 59, "magnetic_order": "antiferromagnetic", "kind_of_order_is_decided_in_this_method": false}, "notes_on_the_results": {"notes": ["Those differ slightly, which adds to the error of any difference between the runs, and can by itself fail a check.", "The field's first k-mesh was too coarse, so HSE06's response is from a finer one.", "Where the gap without exact exchange is narrow or closed, as it is here, HSE06's electronic permittivity can be far off.", "The remaining notes are on the crystal's structure and ground state.", "The magnetic order is undecided, since the lowest states are too close to rank with confidence.", "Calculated moments can open a gap as narrow as this crystal's in one that is really a metal, as r²SCAN's do in TaSe₂, though a real gap may also be wider."]}, "run_times": {"this_property": ["HSE06 single point (22 atoms, 18 k-points, spin-polarised): 67 s on 16 vCPUs (AMD EPYC).", "HSE06 DFPT permittivity and Born charges with their ground state (22 atoms, 18 k-points, spin-polarised): 1.7 h on 32 vCPUs (Intel Xeon).", "PBEsol+U single point, 4 runs (22 atoms, spin-polarised): from 22 s (12 k-points, light settings) to 28 s (24 k-points) on 4 vCPUs (Intel Xeon), summing to 99 s.", "PBEsol+U single point (22 atoms, 189 k-points, spin-polarised): 44 s on 16 vCPUs (AMD EPYC).", "PBEsol+U search for the lowest filling of the orbitals, 2 runs (22 atoms, 9 k-points, spin-polarised, light settings): 50 s to 4.0 min each on 4 vCPUs (Intel Xeon).", "PBEsol+U single point with band energies, 2 runs (22 atoms, 189 k-points, spin-polarised): 63 s (bands at 24 k-points) and 3.2 min (bands at 129 k-points) on 16 vCPUs (Intel Xeon).", "HSE06 DFPT permittivity and Born charges with their ground state (22 atoms, 75 k-points, further k-points of its own for the field's response, spin-polarised): 6.3 h on 32 vCPUs (Intel Xeon).", "Together these used 259 vCPU-hours."]}}